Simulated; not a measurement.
{"formula": "La3UO6Cl3", "space_group": "P6_3/m", "property": "dielectric response", "method": {"name": "r²SCAN perturbation theory, at 0 K", "program": "dft", "known_error": "In our tests against measurements, in r²SCAN, electronic permittivities under 5, in transition metals' compounds, were typically 10% off (4 crystals), and static ones from 20 to 40 were 16% off (20, mostly measured at room temperature), but no tested crystal had Pa or a heavier actinide."}, "notes": ["The indices and the reflectance, at normal incidence, hold well below the gap and above the vibrations, and the polarisability is by Clausius and Mossotti's relation. A single permittivity is a mean over directions, and the single index and the reflectance follow from the mean electronic permittivity. The principal indices are listed lowest first, and the birefringence is their spread.", "Tensors have x along a and y in the plane of a and b, and a Born tensor is that of the atom at its site's listed position, with a row for each direction of the field.", "The listed frequencies are harmonic, at Γ and transverse, with each degenerate set given once. Stability away from Γ wasn't calculated.", "The values leave out spin–orbit coupling.", "The remaining notes are on the crystal's structure and ground state.", "Where empty 5f levels set the gap, that in r²SCAN can be far narrower than a hybrid functional's, and we haven't tested it against measurement.", "With spin–orbit coupling a gap in r²SCAN is usually too narrow, so it needn't be nearer the real one than the gap without."], "values": {"static_permittivity": 21.1, "electronic_permittivity": 4.62, "ionic_permittivity": 16.5, "refractive_index": 2.15, "principal_refractive_indices": [2.131, 2.131, 2.186], "birefringence": 0.055, "reflectance_below_the_gap": 0.133, "electronic_polarisability_Å3_per_formula_unit": 29.1, "static_permittivity_tensor": [[22.4, 0, 0], [0, 22.4, 0], [0, 0, 18.5]], "electronic_permittivity_tensor": [[4.54, 0, 0], [0, 4.54, 0], [0, 0, 4.78]], "born_charges_e": [{"site": "La", "mean": 4.34, "tensor": [[3.56, 0.02, 0], [0.28, 4.9, 0], [0, 0, 4.55]]}, {"site": "U", "mean": 6.39, "tensor": [[6.1, 0.27, 0], [-0.27, 6.1, 0], [0, 0, 6.96]]}, {"site": "O", "mean": -2.51, "tensor": [[-2.53, -0.44, -0.73], [-0.49, -2.29, -0.49], [-0.85, -0.39, -2.7]]}, {"site": "Cl", "mean": -1.45, "tensor": [[-1.61, -0.46, 0], [-0.41, -1.28, 0], [0, 0, -1.46]]}], "infrared_active_frequencies_cm-1": [82, 117, 130, 137, 152, 189, 220, 300, 329, 456, 485, 503], "permittivity_that_each_adds": [5.19, 0.03, 1.07, 2.74, 2.2, 1.22, 0.21, 1.54, 1.18, 0.0, 0.41, 0.7], "other_optical_frequencies_cm-1": [72, 75, 85, 89, 93, 99, 105, 115, 131, 136, 144, 144, 146, 157, 171, 181, 182, 183, 185, 192, 193, 195, 274, 290, 303, 306, 335, 338, 378, 393, 395, 446, 461, 498, 529, 571, 699, 703], "highest_polar_longitudinal_frequency_cm-1": 589}, "structure": {"cell": {"a": 9.564, "c": 5.632}, "sites": [["La", "6h", 0.405, 0.0898, 0.25], ["U", "2c", "1/3", "2/3", 0.25], ["O", "12i", 0.1531, 0.5193, 0.0095], ["Cl", "6h", 0.0578, 0.8075, 0.25]], "relaxed_in": "r²SCAN", "starting_structure": "a calculated one from the Materials Project"}, "ground_state": {"method": "r²SCAN", "program": "dft", "energy_above_hull_meV_per_atom": 0, "magnetic_order": "none"}, "notes_on_the_results": {"notes": ["Of the 16.5 that the ions add to the mean permittivity, 5.19 comes from the vibration at 82 cm⁻¹ (kinetic energy 52% La, 32% Cl and 12% U), 2.74 from that at 137 cm⁻¹ (40% Cl, 39% La and 15% O) and 2.20 from that at 152 cm⁻¹ (55% La, 24% U and 13% Cl). The polar vibrations' mean frequency, weighted by what each adds and taken over inverse squares, is 120 cm⁻¹.", "The lowest optical vibration's kinetic energy is 46% La and 46% U, and the highest one's 100% O.", "The structure's symmetry forbids piezoelectricity."]}, "run_times": {"this_property": ["r²SCAN DFPT Γ-point phonons, permittivity and Born charges with their ground state (26 atoms, 45 k-points, 96-point k-mesh for the field's response in a reduced basis): 17 min on 16 vCPUs (Intel Xeon)."]}}